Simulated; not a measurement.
{"material": "A free film of θ (C2/m) Al2O3 with (-201) faces, 6 layers of cations thick, in a 2×1 cell, at its crystal's own lattice, with 2 × (H2O taken up) on each face of the cell", "series": ["A free film of θ (C2/m) Al2O3 with (-201) faces, 6 layers of cations thick, in a 2×1 cell, at its crystal's own lattice, with n × (H2O taken up) on each face of the cell. What changes is the number n.", "A free film of θ (C2/m) Al2O3 with (-201) faces, 6 layers of cations thick, in a 2×1 cell, at its crystal's own lattice, with both faces ended alike. What changes is the ending."], "method": "Plane-wave PAW DFT in VASP 6.6.1, with static nuclei and a 600 eV cutoff, on a neutral periodic film of Al24O40H8 with 14 Å of vacuum and a dipole correction. It was cut from the crystal's r²SCAN+rVV10 structure (indexed on a cell of 11.771, 2.904 and 5.610 Å at 90.0°, 104.0° and 90.0°), with a face of 5.807 × 7.225 Å at 78.4°. Energies are on a 3×1 k-mesh that is shifted off Γ. Levels are on a 2×2 one with Γ, which can miss a band's edge, and so are HSE06's energies, as differences from r²SCAN+rVV10's. One-shot HSE06 is HSE06's energy and levels on r²SCAN+rVV10's orbitals, without self-consistency. There is no vibrational energy, substrate or electrode. The learned potential PET-MAD, with an electrostatic term of ours, relaxed 543 arrangements of a face on 1 cut of the crystal, with the inside held, and then 38 whole films. It also relaxed 2 starts made from the forms that like films take at another thickness or strain, in a smaller cell or in a like compound. With steps from PET-MAD, r²SCAN+rVV10 relaxed 3 structures, and this is the lowest that keeps the phase. The others ended +0.00 and +0.20 eV from it. No larger cell was searched, and no other phase unless this film or a like one fell into it. Its cations were cut only as they can be in the face's smallest cell. Every atom was free, with no symmetry. The other functionals' values are single points on that structure and on its crystal's. By our own marks, a film keeps its phase if at most a twentieth of its middle layers' bonds break, as few are new, and as vectors they lie within 0.35 Å of the crystal's on average. A bond that moves by over 1.2 Å counts as broken.", "known_errors": ["r²SCAN+rVV10's adsorption energies of water, with no vibrations, against 10 heats measured on oxides' powders: 39% off on average (our mark is 25%), and 10 are too large in size; the changes between them are 59% off (mark 50%), and 26 of 33 go the right way. This missed our marks.", "r²SCAN+rVV10's adsorption energies of water and ammonia, with no vibrations, against 6 from thermal desorption off single faces of TiO2 and MgO: 24% off on average (our mark is 25%), and 5 are too large in size; the changes between them are 40% off (mark 50%), and 6 of 6 go the right way. This met our marks.", "r²SCAN+rVV10's surface energies with water, against 7 measured on powders: 62% off on average (our mark is 25%), and 0 are too large in size; the changes between them are 92% off (mark 50%), and 13 of 17 go the right way. This missed our marks.", "The crystals' ionisation energies in HSE06, one-shot or self-consistent, against 9 from photoemission on oxides and GaN: 7% off on average (our mark is 10%), and 3 are too large in size; the changes between them are 71% off (mark 50%), and 24 of 27 go the right way. This missed our marks.", "A search with twice the effort, from another seed, found a lower form, by over 0.02 J/m², in 3 of 34 films with an ending or moved ions that keep their phase. The largest gain was 0.09 J/m², or 8% of their mean surface energy.", "The records give the forms so found, but a film with no such start may have missed as much.", "With hydrogen on the faces, the levels depend on which of several nearly tied arrangements is lowest. In 33 of our first 94 watered films with several forms, those within 0.1 eV of each other differed by over 0.5 eV in the vacuum's step, and by up to 1.9 eV, or 30% of an ionisation energy.", "In PBEsol, Quantum ESPRESSO's energies for each area differ from VASP's by 1.1% on average, in 82 of our bare films.", "On average over the 27 of our bare Al2O3 films that had both, one-shot HSE06 differs from self-consistent HSE06 by 0.2% in the energy for each area, +0.06 eV (+0.8%) in the ionisation energy and -0.01 eV (-0.2%) in the gap."], "thickness_at_the_crystal's_density_nm": 1.36, "r²SCAN+rVV10_phase": "Of the 56 bonds that its middle has as cut, it has broken 0, and it has made 0 new. As vectors they lie 0.02 Å from the crystal's. The coordination there is 4.9. So it keeps its phase.", "energies": {"about": "The film's energy over that of its crystal and the gases, for the area of its two faces, so it's their mean. The cell takes up 4 H2O, as free molecules at 0 K.", "surface_energy_J_per_m2": {"r²SCAN+rVV10": -0.006, "r²SCAN": -0.114, "PBEsol": -0.143, "LDA": -0.224, "one-shot HSE06": -0.094}, "the_compound's_usual_phase": "α (corundum, R-3c)", "the_film's_energy_over_that_phase's_crystal_and_the_gases_meV_per_cation": {"r²SCAN+rVV10": 75.6, "r²SCAN": 30.2, "PBEsol": 64.0, "LDA": 80.0, "one-shot HSE06": 25.1}, "its_own_crystal's_part_of_that_meV_per_cation": {"r²SCAN+rVV10": 76.9, "r²SCAN": 54.6, "PBEsol": 94.7, "LDA": 127.8, "one-shot HSE06": 45.1}, "coverage": "4.87 × (H2O taken up) per nm²", "energy_of_the_change_from_the_bare_film_eV": {"for": "each (H2O taken up)", "r²SCAN+rVV10": -2.096, "r²SCAN": -1.969, "PBEsol": -1.838, "LDA": -2.148, "one-shot HSE06": -1.732, "methods_agree_on_the_sign": "yes"}}, "r²SCAN+rVV10_stress": {"about": "The film's stress beyond its crystal's, as the mean of its two faces. It's positive where a face would shrink, and x is along the cell's first axis.", "surface_stress_N_per_m": {"xx": 4.38, "yy": 0.11, "xy": 0.0}}, "levels_eV": {"the_top's_vacuum_over_the_bottom's": {"r²SCAN+rVV10": 0.0, "r²SCAN": 0.0, "PBEsol": 0.0, "LDA": 0.0}, "about_the_edges": "Against the vacuum beside each face. The film's own edges are its last filled and first empty levels, wherever in the film they lie. The crystal's edges are those of the bulk, placed by the mean potential at the middle layers' cations, so they leave out surface states and confinement.", "the_film's_own_edges": {"r²SCAN+rVV10": {"top": {"ionisation_energy": 5.29, "electron_affinity": 1.18}, "bottom": {"ionisation_energy": 5.29, "electron_affinity": 1.18}, "gap": 4.1}, "one-shot HSE06": {"top": {"ionisation_energy": 6.13, "electron_affinity": 1.16}, "bottom": {"ionisation_energy": 6.13, "electron_affinity": 1.16}, "gap": 4.97}}, "the_crystal's_edges": {"r²SCAN+rVV10": {"top": {"ionisation_energy": 5.25, "electron_affinity": -0.31}, "bottom": {"ionisation_energy": 5.25, "electron_affinity": -0.31}, "gap": 5.56}, "one-shot HSE06": {"top": {"ionisation_energy": 6.1, "electron_affinity": -0.47}, "bottom": {"ionisation_energy": 6.1, "electron_affinity": -0.47}, "gap": 6.57}}, "change_in_the_crystal's_ionisation_energy_from_the_bare_film_as_the_faces'_mean": {"r²SCAN+rVV10": -3.01, "one-shot HSE06": -3.0, "methods_agree_on_the_sign": "yes"}}, "r²SCAN+rVV10_structure": {"about": "Coordinations are Hoppe's effective ones, with their weighted bond lengths. An anion's charge is Bader's, with its hydrogens'. A face's anions are those down to 1.2 Å under its outer layer of cations.", "space_group_within_0.05_A": "C2/m", "its_cut_leaves_two_like_faces": true, "the_crystal": {"coordination": 4.9, "bond_A": 1.85, "bader_charge_e": 2.5, "anions": ["8 O on 3 cations at 1.81 Å, -1.66 e", "4 O on 4 cations at 1.93 Å, -1.68 e"]}, "layers_of_cations_from_the_top": {"coordination": [5.3, 4.8, 4.9, 4.9, 4.8, 5.3], "bond_A": [1.884, 1.842, 1.851, 1.851, 1.842, 1.884], "bader_charge_e": [2.52, 2.5, 2.5, 2.5, 2.5, 2.52]}, "each_face's_anions_and_any_foreign_ones_inside": {"top": ["4 O on 3 cations at 1.84 Å, -1.66 e", "2 OH on 2 cations at 1.94 Å, -0.86 e", "2 OH on 3 cations at 1.98 Å, -0.86 e"], "bottom": ["4 O on 3 cations at 1.84 Å, -1.66 e", "2 OH on 2 cations at 1.94 Å, -0.86 e", "2 OH on 3 cations at 1.98 Å, -0.86 e"]}, "cell_A": [[5.807, 0.0, 0.0], [1.452, 7.078, 0.0], [0.0, 0.0, 30.6]], "fractional_positions": {"H": "0.5263 0.8960 0.7708; 0.0263 0.8960 0.7708; 0.4319 0.2732 0.7099; 0.9319 0.2732 0.7099; 0.9731 0.1066 0.2901; 0.4731 0.1066 0.2901; 0.3785 0.4839 0.2292; 0.8785 0.4839 0.2292", "O": "0.5528 0.7901 0.7513; 0.0528 0.7901 0.7513; 0.1033 0.5880 0.6920; 0.6033 0.5880 0.6920; 0.2655 0.9391 0.6789; 0.7655 0.9391 0.6789; 0.4325 0.2710 0.6786; 0.9325 0.2710 0.6786; 0.8750 0.5013 0.6167; 0.3750 0.5013 0.6167; 0.2071 0.1727 0.6158; 0.7071 0.1727 0.6158; 0.0414 0.8354 0.6081; 0.5414 0.8354 0.6081; 0.9814 0.0748 0.5395; 0.4814 0.0748 0.5395; 0.8148 0.7407 0.5324; 0.3148 0.7407 0.5324; 0.1467 0.4128 0.5319; 0.6467 0.4128 0.5319; 0.7582 0.9671 0.4681; 0.2582 0.9671 0.4681; 0.0901 0.6391 0.4677; 0.5901 0.6391 0.4677; 0.9237 0.3050 0.4605; 0.4237 0.3050 0.4605; 0.3636 0.5443 0.3920; 0.8636 0.5443 0.3920; 0.1980 0.2071 0.3842; 0.6980 0.2071 0.3842; 0.5301 0.8785 0.3834; 0.0301 0.8785 0.3834; 0.9725 0.1088 0.3214; 0.4725 0.1088 0.3214; 0.1395 0.4406 0.3211; 0.6395 0.4406 0.3211; 0.3017 0.7917 0.3080; 0.8017 0.7917 0.3080; 0.8521 0.5898 0.2487; 0.3521 0.5898 0.2487", "Al": "0.3177 0.7308 0.7115; 0.8177 0.7308 0.7115; 0.1473 0.4122 0.6482; 0.6473 0.4122 0.6482; 0.9926 0.0307 0.6480; 0.4926 0.0307 0.6480; 0.8200 0.7211 0.5906; 0.3200 0.7211 0.5906; 0.2025 0.1906 0.5574; 0.7025 0.1906 0.5574; 0.0316 0.8737 0.5001; 0.5316 0.8737 0.5001; 0.8734 0.5062 0.5000; 0.3734 0.5062 0.5000; 0.7027 0.1892 0.4426; 0.2027 0.1892 0.4426; 0.0850 0.6587 0.4094; 0.5850 0.6587 0.4094; 0.9124 0.3491 0.3520; 0.4124 0.3491 0.3520; 0.7579 0.9676 0.3519; 0.2579 0.9676 0.3519; 0.5874 0.6490 0.2885; 0.0874 0.6490 0.2885"}}, "run_times": ["a crystal's r²SCAN+rVV10 relaxation in VASP, with steps from PET-MAD (10 atoms): 394 s on 16 vCPUs (Intel Xeon).", "a search of the faces with the learned potential PET-MAD, 5 runs (30 to 72 atoms): 176 to 431 s each on 16 vCPUs (AMD EPYC, Intel Xeon).", "a film's r²SCAN+rVV10 relaxation in VASP, with steps from PET-MAD, 2 runs (30 to 72 atoms): 512 to 605 s each on 16 vCPUs (AMD EPYC).", "a film's r²SCAN+rVV10 relaxation in VASP, with steps from PET-MAD, 2 runs (72 atoms): 348 to 1,221 s each on 32 vCPUs (AMD EPYC).", "relaxations with the learned potential PET-MAD, 2 runs (72 atoms): 31 to 35 s each on 8 vCPUs (Intel Xeon).", "a film's single points in VASP, in r²SCAN+rVV10, r²SCAN, PBEsol and the LDA, with Bader's charges by critic2, 2 runs (30 to 72 atoms): 308 to 900 s each on 16 vCPUs (AMD EPYC, Intel Xeon).", "a film's one-shot HSE06 single point in VASP, after one in r²SCAN+rVV10, 2 runs (30 to 72 atoms): 173 to 642 s each on 16 vCPUs (AMD EPYC).", "a crystal's single points in VASP, in r²SCAN+rVV10, r²SCAN, PBEsol and the LDA, with Bader's charges by critic2, 3 runs (10 to 20 atoms): 135 to 313 s each on 8 vCPUs (AMD EPYC).", "a crystal's one-shot HSE06 single point in VASP, after one in r²SCAN+rVV10 (20 atoms): 96 s on 16 vCPUs (AMD EPYC).", "a crystal's single points in VASP, in r²SCAN+rVV10, r²SCAN, PBEsol and the LDA, with Bader's charges by critic2 (10 atoms): 132 s on 16 vCPUs (AMD EPYC).", "a crystal's one-shot HSE06 single point in VASP, after one in r²SCAN+rVV10, 3 runs (10 atoms): 79 to 212 s each on 8 vCPUs (AMD EPYC).", "a crystal's r²SCAN+rVV10 relaxation in VASP, with steps from PET-MAD (10 atoms): 409 s on 8 vCPUs (AMD EPYC).", "a film's HSE06 single point in VASP, after one in r²SCAN+rVV10 (30 atoms): 733 s on 32 vCPUs (AMD EPYC).", "a crystal's HSE06 single point in VASP, after one in r²SCAN+rVV10 (10 atoms): 370 s on 16 vCPUs (AMD EPYC).", "a molecule's r²SCAN+rVV10 relaxation in VASP, and its single points in the other functionals (3 atoms): 457 s on 16 vCPUs (AMD EPYC)."]}